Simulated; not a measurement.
{"reaction": "HfCp(NEt2)3 → HfCp(NEt2)2 + NEt2", "what": "Loss of NEt2 from (cyclopentadienyl)tris(diethylamido)hafnium as a radical, in the gas", "ligands": {"Cp": "cyclopentadienyl", "NEt2": "diethylamido"}, "about": "Each species is calculated as one uncharged molecule in vacuum, in its lowest form found, whatever its form in a real solid, liquid or vapour. Molecules are chosen to fill series, and some have never been made.", "series": ["Loss of NEt2 from MCp(NEt2)3 as a radical, in the gas", "Loss of X from HfCpX3 as a radical, in the gas", "Loss of NEt2 from Hf(NEt2)3Z as a radical, in the gas", "Loss of NEt2 from Hf(NEt2)ₙCp₄₋ₙ as a radical, in the gas"], "method": {"program": "The DFT code, in Gaussian basis sets, with all electrons and scalar relativity (X2C).", "structures": "Shapes, conformers and spins were searched with the learned potential OrbMol-v2. The lowest few of each spin were then relaxed in PBE0-D3(BJ), which also gave the harmonic vibrations. That used x2c-TZVPPall on C and H, and the energies' basis on other atoms.", "energies": "Single points on those structures, each with a search for lower electronic states, in x2c-TZVPPall (quadruple zeta from K on) with added diffuse functions, and with no counterpoise correction. Open shells are unrestricted, and so is a singlet where that lowers it. Each species has the spin that is lowest in ωB97M-V, which is the main method. ωB97M(2) is a double hybrid. Its second-order term can fail badly for a partly filled d shell, above all in the first row.", "thermal_terms": "An ideal gas at 1 bar, of rigid rotors with PBE0-D3(BJ)'s unscaled harmonic vibrations. The entropy of modes under about 100 cm⁻¹ is damped by Grimme's formula. Only one conformer counts, so entropies and free energies of floppy molecules are rough. All the methods share these terms, and the spin–orbit shift.", "charges_and_bond_orders": "Intrinsic charges and spin populations come from the DFT code's own form of intrinsic atomic orbitals, and bond orders are Wiberg–Mayer indices in similar orbitals.", "spin_orbit_coupling": "Its shift is that of self-consistent two-component PBE0, in a triple-zeta basis with spin–orbit core potentials on heavy atoms. A light degenerate radical has its first-order lowering instead, and a free F, Cl or Br atom has its hydride's shift plus that lowering (an atom's from the DFT code's built-in PBE atom)."}, "check_against_measurements": "This reaction counts as unchecked, as the check had too few cases like it. On 30 measured transition metals' bond enthalpies (nearly all to F, Cl or methyl, and none of them to Zr or Hf), ωB97M-V is off by a mean of 18 kJ/mol (4.8%), and passes the marks that were set beforehand.", "check_of_the_search": "Of 139 random reactions that were searched again, with 2.5 times the effort and other random starts, 0 of 263 species and 2 of 32 saddles came out over 4 kJ/mol lower. The largest fall in a barrier was 41 kJ/mol (13%). The reaction enthalpies moved by a mean of 0.1 kJ/mol (0.04%). That leaves out 1 whose repeat hadn't ended.", "products_less_reactants": {"enthalpy_at_298_K_kJ_per_mol": {"ωB97M-V": 372.7, "PBE0-D3(BJ)": 351.3, "r²SCAN-D4": 341.3, "ωB97M(2)": 379.1}, "agreement": "The 4 values agree on its sign. They span 38 kJ/mol, or 10% of ωB97M-V's.", "its_parts_kJ_per_mol": {"ωB97M-V electronic energy": 386.2, "spin–orbit shift": 0.1, "PBE0-D3(BJ) zero-point energy": -15.9, "heating to 298 K": 2.3}, "PBE0-D3(BJ)_entropy_at_298_K_J_per_mol_K": 224, "ωB97M-V_Gibbs_energy_at_1_bar_kJ_per_mol": {"298 K": 306, "500 K": 261, "700 K": 217}, "D3(BJ)_dispersion's_part_of_PBE0's_value_kJ_per_mol": 42.7}, "the_broken_bond_in_PBE0-D3(BJ)": {"ligand": "NEt2", "distances_Å": {"Hf–N": 2.058}, "bond_order": 0.92, "relaxed_force_constant_N_per_m": 278, "ligand's_intrinsic_charge_e": -0.35, "ligand's_Bader_charge_e": -0.62, "electronic_energy_to_part_the_unrelaxed_fragments_kJ_per_mol": 405, "their_relaxation_afterwards_kJ_per_mol": {"the rest": -24, "the ligand": -17}}, "ceilings_on_the_rate": {"method": "A rough ceiling, as no path was searched: the equilibrium constant, times the rate at which the two products would rejoin if every collision of hard spheres 5 Å across did so, and at most kT/h. A barrier to rejoining, a change of spin or the need to line up makes the real rate lower, perhaps by powers of ten. It's the forward rate alone, in the high-pressure limit, so a small molecule at a reactor's pressure can be far slower, and a surface far faster. The rates aren't checked against measurements, and an error of 10 kJ/mol changes one 8-fold at 300 °C. The methods share their entropies, whose error can be tenfold too, and isn't in the spread.", "200 °C": {"log10_of_the_rate_per_s": {"ωB97M-V": -19.8, "PBE0-D3(BJ)": -17.4, "r²SCAN-D4": -16.3, "ωB97M(2)": -20.5}, "spread_across_methods_in_powers_of_ten": 4.2, "in_ωB97M-V": {"set_by": "the products' parting", "ΔH_kJ_per_mol": 371, "log10_of_the_prefactor_of_exp(−ΔH/RT)_per_s": 21.2}}, "300 °C": {"log10_of_the_rate_per_s": {"ωB97M-V": -12.7, "PBE0-D3(BJ)": -10.7, "r²SCAN-D4": -9.8, "ωB97M(2)": -13.2}, "spread_across_methods_in_powers_of_ten": 3.4, "in_ωB97M-V": {"set_by": "the products' parting", "ΔH_kJ_per_mol": 370, "log10_of_the_prefactor_of_exp(−ΔH/RT)_per_s": 21.1}}, "400 °C": {"log10_of_the_rate_per_s": {"ωB97M-V": -7.7, "PBE0-D3(BJ)": -6.0, "r²SCAN-D4": -5.3, "ωB97M(2)": -8.2}, "spread_across_methods_in_powers_of_ten": 2.9, "in_ωB97M-V": {"set_by": "the products' parting", "ΔH_kJ_per_mol": 369, "log10_of_the_prefactor_of_exp(−ΔH/RT)_per_s": 20.9}}}, "species": [{"species": "HfCp(NEt2)3", "name": "(cyclopentadienyl)tris(diethylamido)hafnium", "formula": "C17H35HfN3", "spin": "singlet", "starts_relaxed": {"by the learned potential": 64, "by DFT, until clearly higher": 2}, "in_PBE0-D3(BJ)": {"bonds_to_the_centre": [{"ligand": "Cp", "count": 1, "binds": "by 5 of its 5 possible donor atoms", "distances_Å": {"Hf–C": [2.518, 2.536, 2.544, 2.547, 2.557]}, "sum_of_those_bonds'_orders": 1.03, "ligand's_intrinsic_charge_e": -0.38}, {"ligand": "NEt2", "count": 2, "distances_Å": {"Hf–N": 2.041}, "bond_order": 0.99, "relaxed_force_constant_N_per_m": 296, "ligand's_intrinsic_charge_e": -0.29}, {"ligand": "NEt2", "count": 1, "distances_Å": {"Hf–N": 2.058}, "bond_order": 0.92, "relaxed_force_constant_N_per_m": 278, "ligand's_intrinsic_charge_e": -0.35}], "angles_degrees": {"Cp–Hf–N": [111, 116, 118], "N–Hf–N": [102, 104, 105]}, "centre's_charge_e": {"intrinsic": 1.33, "Bader": 2.38}, "dipole_moment_D": 0.31, "highest_filled_level_eV": -5.51, "orbital_gap_eV": 5.26, "zero_point_energy_kJ_per_mol": 1313.6, "entropy_at_298_K_J_per_mol_K": 743, "strongest_harmonic_infrared_bands_[cm⁻¹,km/mol]": [[1040, 181], [1398, 151], [3001, 117], [3045, 131], [3119, 271]], "atoms_Å": "Hf 0.000 0.000 0.000; C 1.373 2.081 -0.464; C 1.211 2.000 0.934; C 1.937 0.878 1.396; C 2.529 0.257 0.282; C 2.176 0.997 -0.870; H 0.934 2.824 -1.112; H 0.642 2.681 1.550; H 2.013 0.555 2.421; H 3.133 -0.637 0.303; H 2.469 0.772 -1.884; C 1.237 -1.676 -3.476; C 1.458 -2.057 -2.018; N 0.380 -1.645 -1.147; C -0.735 -2.584 -1.155; C -0.508 -3.820 -0.298; H 1.163 -0.591 -3.580; H 0.312 -2.107 -3.865; H 2.058 -2.029 -4.104; H 2.394 -1.612 -1.675; H 1.607 -3.143 -1.952; H -0.964 -2.885 -2.187; H -1.639 -2.075 -0.800; H 0.382 -4.367 -0.615; H -1.359 -4.503 -0.363; H -0.377 -3.530 0.745; C -3.069 -1.946 2.114; C -2.335 -0.619 1.975; N -0.918 -0.737 1.688; C -0.158 -1.413 2.720; C -0.122 -0.692 4.061; H -4.139 -1.773 2.248; H -2.722 -2.521 2.975; H -2.931 -2.561 1.223; H -2.509 -0.023 2.884; H -2.792 -0.058 1.158; H -0.535 -2.433 2.881; H 0.868 -1.549 2.361; H -1.112 -0.641 4.516; H 0.535 -1.212 4.762; H 0.240 0.332 3.941; C -3.587 2.198 -0.494; C -2.067 2.110 -0.484; N -1.523 0.883 -1.037; C -1.905 0.610 -2.407; C -1.373 1.613 -3.421; H -3.916 3.092 0.040; H -4.035 1.327 -0.013; H -3.980 2.259 -1.510; H -1.730 2.193 0.557; H -1.662 2.998 -0.994; H -1.529 -0.382 -2.666; H -2.998 0.554 -2.499; H -1.663 1.326 -4.434; H -1.758 2.619 -3.242; H -0.282 1.658 -3.379"}}, {"species": "HfCp(NEt2)2", "name": "(cyclopentadienyl)bis(diethylamido)hafnium", "formula": "C13H25HfN2", "spin": "doublet", "⟨S²⟩_in_ωB97M-V": 0.752, "starts_relaxed": {"by the learned potential": 52, "by DFT, until clearly higher": 3}, "in_PBE0-D3(BJ)": {"bonds_to_the_centre": [{"ligand": "Cp", "count": 1, "binds": "by 5 of its 5 possible donor atoms", "distances_Å": {"Hf–C": [2.46, 2.469, 2.494, 2.524, 2.55]}, "sum_of_those_bonds'_orders": 1.2, "ligand's_intrinsic_charge_e": -0.4}, {"ligand": "NEt2", "count": 1, "distances_Å": {"Hf–N": 2.044}, "bond_order": 1.0, "relaxed_force_constant_N_per_m": 296, "ligand's_intrinsic_charge_e": -0.3}, {"ligand": "NEt2", "count": 1, "distances_Å": {"Hf–N": 2.033}, "bond_order": 0.96, "relaxed_force_constant_N_per_m": 277, "ligand's_intrinsic_charge_e": -0.31}], "angles_degrees": {"Cp–Hf–N": [118, 129], "N–Hf–N": [112]}, "centre's_charge_e": {"intrinsic": 1.01, "Bader": 1.89}, "centre's_intrinsic_spin_population": 0.97, "dipole_moment_D": 0.79, "highest_filled_level_eV": -3.88, "orbital_gap_eV": 3.07, "zero_point_energy_kJ_per_mol": 945.2, "entropy_at_298_K_J_per_mol_K": 629, "strongest_harmonic_infrared_bands_[cm⁻¹,km/mol]": [[2956, 166], [2992, 92], [3044, 112], [3119, 146], [3127, 107]], "atoms_Å": "Hf 0.000 0.000 0.000; C -1.069 -0.710 -2.139; C -0.577 -1.873 -1.501; C -1.307 -2.062 -0.303; C -2.287 -1.041 -0.236; C -2.144 -0.217 -1.363; H -0.729 -0.304 -3.079; H 0.245 -2.482 -1.846; H -1.185 -2.870 0.401; H -2.998 -0.907 0.565; H -2.724 0.667 -1.583; C -0.068 1.523 3.631; C 0.227 2.032 2.227; N -0.674 1.501 1.213; C -1.960 2.173 1.214; C -1.953 3.483 0.438; H 0.618 1.967 4.357; H 0.042 0.438 3.668; H -1.085 1.768 3.943; H 1.257 1.757 1.977; H 0.204 3.130 2.222; H -2.290 2.364 2.243; H -2.713 1.511 0.780; H -1.711 3.297 -0.611; H -2.929 3.973 0.489; H -1.210 4.178 0.833; C 2.169 -2.606 1.191; C 2.896 -1.381 0.679; N 1.986 -0.351 0.255; C 2.627 0.895 -0.120; C 3.504 0.834 -1.361; H 1.560 -3.055 0.404; H 1.508 -2.345 2.021; H 2.878 -3.360 1.537; H 3.552 -0.987 1.472; H 3.565 -1.683 -0.139; H 1.838 1.653 -0.310; H 3.210 1.295 0.726; H 2.927 0.475 -2.216; H 4.351 0.163 -1.217; H 3.900 1.823 -1.601"}}, {"species": "NEt2", "name": "diethylaminyl radical", "formula": "C4H10N", "smiles": "CC[N]CC", "spin": "doublet", "⟨S²⟩_in_ωB97M-V": 0.754}], "run_times": ["search over shapes, conformers and spins, with the learned potential OrbMol-v2, 3 runs (15 to 56 atoms): 29 to 1,547 s each on 4 vCPUs (AMD EPYC).", "PBE0-D3(BJ) relaxations and vibrations, in the DFT code (56 atoms): 1,458 s on 32 vCPUs (Intel Xeon).", "single points in four functionals, with PBE0's charges and bond orders, in the DFT code (56 atoms): 621 s on 32 vCPUs (Intel Xeon).", "PBE0-D3(BJ) relaxations and vibrations, in the DFT code (41 atoms): 6,300 s on 16 vCPUs (AMD EPYC).", "single points in four functionals, with PBE0's charges and bond orders, in the DFT code (41 atoms): 791 s on 16 vCPUs (AMD EPYC).", "PBE0-D3(BJ) relaxations and vibrations, in the DFT code (15 atoms): 48 s on 4 vCPUs (AMD EPYC).", "single points in four functionals, with PBE0's charges and bond orders, in the DFT code (15 atoms): 64 s on 4 vCPUs (AMD EPYC).", "PBE0 single points without and with spin–orbit coupling, in the DFT code, 2 runs (41 to 56 atoms): 101 to 373 s each on 16 vCPUs (AMD EPYC).", "PBE0 single points without and with spin–orbit coupling, in the DFT code (15 atoms): 57 s on 4 vCPUs (AMD EPYC).", "PBE0-D3(BJ) single points of the two unrelaxed fragments, in the DFT code (41 atoms): 51 s on 16 vCPUs (AMD EPYC)."]}